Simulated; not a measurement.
{"formula": "SnO2", "space_group": "Pa-3", "property": "point defect", "of": {"defect": "interstitial O"}, "method": {"name": "DD-RSH-CAM supercell at one k-point, with the atoms held where r²SCAN left them after a search in PBEsol, and corrected for its size", "program": "VASP 6.6.1, with our DFT code for the band gap and the permittivities, and pydefect 0.10.1 for the correction"}, "notes": ["Each charge's spin was chosen at a k-point that splits degenerate levels, and in PBEsol unless another came close there, so a higher one may be the true one. Only the nearest neighbours are listed, so longer bonds may be left out.", "In our tests on nine oxides of Zn, Cd or main-group metals, DD-RSH-CAM's gap was always wider than the measured one, by 0.7 eV on average. So this gap may be too wide, and levels may lie nearer one edge or both than is given.", "The remaining notes are on the crystal's structure and ground state.", "The gap of an oxide of Zn, Cd, In or tetravalent Sn in r²SCAN is often half the real one."], "caution": "Some of these results are doubtful; see the notes after them.", "values": {"host_band_gap_eV": 3.42, "stable_charges": [2, 1, 0], "transition_levels": [{"charges": "+2/+1", "above_valence_band_eV": 1.38, "below_conduction_band_eV": 2.04}, {"charges": "+1/0", "above_valence_band_eV": 1.88, "below_conduction_band_eV": 1.54}]}, "structure": {"cell": {"a": 5.101}, "sites": [["Sn", "4a", 0, 0, 0], ["O", "8c", 0.3397, 0.3397, 0.3397]], "relaxed_in": "r²SCAN", "starting_structure": "a calculated one from the Materials Project"}, "ground_state": {"method": "r²SCAN", "program": "our DFT code", "energy_above_hull_meV_per_atom": 99, "magnetic_order": "none"}, "notes_on_the_results": {"notes": ["Charges from +2 to −2 were calculated, in a supercell of 96 atoms whose images lie 10.2 Å apart. There, at one mean-value k-point, away from Γ, VASP relaxed 15 defect structures with PBEsol, and then, with r²SCAN, the best at each charge that the defect held. A relaxation stops, often at its first step in the second functional, once it is predicted to gain under 4 meV more in the first or 8 meV in the second, and that gain is counted. One that runs out of steps may have up to 50 meV left. The size correction (after Kumagai and Oba) uses a static permittivity of 21.", "VASP then ran DD-RSH-CAM on five of the defect's structures and on the perfect cell, with the atoms held. Those are the states that were stable in r²SCAN or might become so, and the hybrid hasn't tested any other charge. The valence-band top is the perfect cell's highest level, moved by r²SCAN's step from its k-point to the true top, and the gap of 3.4 eV is DD-RSH-CAM's by our DFT code. These values leave out spin–orbit coupling, which hardly changes the ground state's gap. DD-RSH-CAM's share of exact exchange falls from 100% at short range to 21% at long range, which is the inverse of the crystal's electronic permittivity, and is half way between at 0.3 Å.", "As the Fermi level rises through the gap, the defect's charge goes from +2 to +1, then 0. (+2/+1) lies 1.38 eV above the valence-band top and 2.04 eV below the conduction-band bottom. (+1/0) lies 1.88 eV above the valence-band top and 1.54 eV below the conduction-band bottom. No negative state was found to be stable in the gap.", "Counting from the valence-band top, the study from r²SCAN's energies, in HSE06's gap of 2.6 eV, has (+2/+1) at 1.03 eV; (+1/0) at 1.32 eV. That puts (+2/+1) 1.53 eV and (+1/0) 1.25 eV below HSE06's conduction-band bottom.", "At a charge of 0, it has 1 O at 1.47 Å. At a charge of +1, with one unpaired electron and 78% of the atoms' spin on two O, it has 1 O at 1.38 Å. At a charge of +2, with two unpaired electrons and 69% of the atoms' spin on two O, it has 1 O at 1.33 Å.", "At a charge of 0, DD-RSH-CAM leaves a force of 2.0 eV/Å, net of any in the perfect cell, on an atom, so that state might gain up to some tenths of an eV by relaxing.", "The remaining notes are on the crystal's structure and ground state.", "The crystal lies 99 meV per atom above another structure of this formula, one from the Materials Project in space group P4_2/mnm."], "on_the_method": {"known_error": "This sort of defect wasn't checked systematically, but donors' levels deeper than 0.1 eV were 0.4 eV from measured ones on average, and anion vacancies' 0.2 eV."}}, "run_times": {"this_property": ["Our DFT code, r²SCAN DFPT permittivity and Born charges with their ground state (12 atoms, 108 k-points, further k-points of its own for the field's response): 16 s on 16 vCPUs (AMD EPYC).", "Our DFT code, RPA@r²SCAN dielectric matrix at one q-point with its ground state (12 atoms, 4 k-points, 1,191 empty bands, 150 eV screening cutoff): 12 s on 16 vCPUs (Intel Xeon).", "Our DFT code, DD-RSH-CAM single point (12 atoms, 5×5×5 k-mesh): 22 s on 16 vCPUs (Intel Xeon).", "Our DFT code, DD-RSH-CAM's screened stand-in single point with band energies (12 atoms, 5×5×5 k-mesh, bands at 1 k-point): 25 s on 16 vCPUs (Intel Xeon).", "Our DFT code, r²SCAN single point (12 atoms, 5×5×5 k-mesh): 7 s on 4 vCPUs (Intel Xeon).", "Our DFT code, HSE06 single point with band energies (12 atoms, 5×5×5 k-mesh, bands at 1 k-point): 22 s on 16 vCPUs (Intel Xeon).", "Our DFT code, r²SCAN single point with band energies (12 atoms, 128 k-points, bands at 4 k-points): 6 s on 4 vCPUs (Intel Xeon).", "Our DFT code, r²SCAN DFPT Γ-point phonons, permittivity and Born charges with their ground state (12 atoms, 108 k-points, further k-points of its own for the field's response): 27 s on 16 vCPUs (AMD EPYC).", "pydefect, finite-size charge corrections, 19 runs: 2 to 3 s each on 4 vCPUs, summing to 42 s.", "Its runs, timed or not, include those on the perfect crystal, and the semilocal search for the defect's structures."]}}